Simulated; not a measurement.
{"formula": "ScMg2In", "space_group": "Amm2", "property": "electric field gradients and quadrupole couplings", "method": {"name": "r²SCAN", "program": "dft", "known_error": "In our tests on 74 crystals, 83 quadrupole couplings of various elements lay typically 10% from the measured ones, and within 25% four times in five, though small ones can be far off."}, "notes": ["The gradients are for atoms at rest. Vzz is the tensor's principal value of largest size. A coupling is the size of eQVzz/h, for the isotope's tabulated quadrupole moment Q (Stone, IAEA, INDC(NDS)-0833, 2021). A site's number counts its element's sites in the structure's order.", "Spin–orbit coupling is left out, which can move the gradients at and beside In. In our tests it moved some heavy elements' by next to nothing, and Bi's in Bi₂Se₃ by over half."], "structure": {"cell": {"a": 4.968, "b": 6.708, "c": 10.613}, "sites": [["Sc", "2a", 0, 0, 0], ["Sc", "2b", 0.5, 0, 0.2985], ["Mg", "2a", 0, 0, 0.4829], ["Mg", "2b", 0.5, 0, 0.8122], ["Mg", "4d", 0, 0.2383, 0.7417], ["In", "4e", 0.5, 0.2413, 0.5556]], "relaxed_in": "r²SCAN", "starting_structure": "a calculated one from the Open Quantum Materials Database"}, "values": {"sites": {"Sc1": {"Vzz_1e21_V_per_m2": -1.06, "asymmetry": 0.09, "isotope": "45Sc", "quadrupole_coupling_size_MHz": 5.65, "highest_NQR_line_MHz": 1.21}, "Sc2": {"Vzz_1e21_V_per_m2": -1.18, "asymmetry": 0.36, "isotope": "45Sc", "quadrupole_coupling_size_MHz": 6.28, "highest_NQR_line_MHz": 1.33}, "Mg1": {"Vzz_1e21_V_per_m2": 0.51, "asymmetry": 0.67, "isotope": "25Mg", "quadrupole_coupling_size_MHz": 2.45, "highest_NQR_line_MHz": 0.684}, "Mg2": {"Vzz_1e21_V_per_m2": 0.99, "asymmetry": 0.77, "isotope": "25Mg", "quadrupole_coupling_size_MHz": 4.78, "highest_NQR_line_MHz": 1.31}, "Mg3": {"Vzz_1e21_V_per_m2": -0.94, "asymmetry": 0.62, "isotope": "25Mg", "quadrupole_coupling_size_MHz": 4.53, "highest_NQR_line_MHz": 1.27}, "In": {"Vzz_1e21_V_per_m2": 9.96, "asymmetry": 0.04, "Vzz_axis": "at 68° to its shortest bond (to Mg)", "isotope": "115In", "quadrupole_coupling_size_MHz": 186, "highest_NQR_line_MHz": 31.0}}}, "ground_state": {"method": "r²SCAN", "program": "dft", "energy_above_hull_meV_per_atom": 55, "magnetic_order": "none"}, "notes_on_the_results": {"notes": ["Among the atoms of In, Vzz lies along 2 different directions.", "By Löwdin's projections, In's p orbital along the axis of Vzz holds 0.88 electrons, and the two across it 1.16 each on average. These counts move charge from anions to cations, so they compare only between sites with like neighbours, and to about 0.03 electron. In our tests such counts followed large changes of a gradient, but not always those of about 10%.", "At Sc1, Sc2, Mg1, Mg2 and Mg3, a coarser mesh of k-points may change the gradient by up to a quarter, or by 0.04 × 10²¹ V/m² where it is small.", "The remaining notes are on the crystal's structure and ground state.", "The crystal lies 55 meV per atom above another structure of this formula, one from Alexandria in space group P4/mmm."]}, "run_times": {"this_property": ["r²SCAN single point with electric field gradients, 2 runs (8 atoms): 15 s (2,112 k-points) and 15 s (1,100 k-points) on 16 vCPUs (AMD EPYC).", "r²SCAN single point (8 atoms, 480 k-points): 49 s on 4 vCPUs (Intel Xeon).", "Together these used 11 vCPU-minutes."]}}